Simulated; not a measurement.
{"formula": "AgAuSn6", "space_group": "R-3", "property": "Bader charges", "method": {"name": "r²SCAN, with Bader's analysis of the density", "program": "our DFT code", "known_error": "In our tests on over 100 crystals, our DFT code's and VASP's mean charges of an element differed by 0.01 e in the median, and by about 0.3 e at most, in perchlorates, where our DFT code's match a calculation with all the electrons."}, "notes": ["A Bader charge is not an oxidation state: in a salt it's usually smaller, and in an alloy it also counts how the atoms share the space.", "Our own script averages the atoms' charges, and gives any maximum of the density on a bond between two like atoms of a non-metal or metalloid to those atoms.", "Electrons between the atoms, as in an electride, count as an atom's unless the density has a maximum there.", "The values leave out spin–orbit coupling.", "The remaining notes are on the crystal's structure and ground state.", "r²SCAN puts grey tin, the reference for Sn, about 0.1 eV per atom too far below white tin, the metal (against the real difference in Mehl et al., arXiv:2010.07168). So a metal's formation energy can be about 0.1 eV too high for each Sn atom, as our fit to measured intermetallics also finds, with a wide scatter. That changes its energy above the hull only where elemental Sn is a competing phase."], "structure": {"cell": {"a": 6.838, "c": 15.097}, "sites": [["Ag", "3a", 0, 0, 0], ["Au", "3b", 0, 0, 0.5], ["Sn", "18f", 0.0037, 0.2721, 0.2499]], "relaxed_in": "r²SCAN", "starting_structure": "a calculated one from the Alexandria database"}, "values": {"mean_charges_e": {"Ag": -0.39, "Au": -0.88, "Sn": 0.21}, "mean_basin_volumes_Å3": {"Ag": 22.5, "Au": 25.9, "Sn": 25.9}}, "ground_state": {"method": "r²SCAN", "program": "our DFT code", "energy_above_hull_meV_per_atom": 133, "magnetic_order": "none"}, "notes_on_the_results": {"notes": ["The remaining notes are on the crystal's structure and ground state.", "The crystal's relaxation began in space group P-1 with 8 atoms in the primitive cell, and ended within 0.03 Å of the higher symmetry of space group R-3."]}, "run_times": {"this_property": ["Our DFT code, r²SCAN single point with Bader charges (8 atoms, 8×8×8 k-mesh): 17 s on 16 vCPUs (AMD EPYC)."]}}